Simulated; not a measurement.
{"material": "amorphous Sn₇₃In₂₇ oxide", "family": "amorphous oxide semiconductors", "design": {"base": "Sn", "second": "In", "second_percent": 27, "third": null, "third_percent": 0, "fourth": null, "fourth_percent": 0}, "nominal_atomic_percent": {"In": 9.42, "O": 65.1, "Sn": 25.48}, "method": "One cell of this glass, which learned potentials quenched from the melt and DFT then relaxed. One cell's values scatter about the glass's. Springs kept the hot anions from pairing. So fast a quench leaves more disorder than a real glass has, and the composition may really crystallise or unmix. VASP then calculated the cells in r²SCAN+rVV10 at one k-point, without spin. A cell counts as relaxed if no force is over 0.15 eV/Å. A learned potential proposes how the ions follow a strain or a field, and directions in which it slides are pinned. That can leave one cell's modulus a fifth too high. The moduli are Voigt's averages, an upper bound. Neighbours are counted within 1.32 times the cation's usual distance to its three nearest anions, and their means are over the cations. The mean bond length averages each kind of bond's median. The formation energy is from the elements' crystals and molecules, whose runs had their own cutoff and k-meshes, with no correction. The electrons' responses are plain r²SCAN's. ε∞ is from our DFT code, by perturbation theory on a 3×3×3 mesh, with the cells as VASP had relaxed them. The ions' part of κ is VASP's, with Born charges from a finite field at one k-point. The spectrum is VASP's, of independent electrons on a 3×3×3 mesh, with the empty bands raised by HSE06's shift. Tauc's line is fitted where α is 30,000 to 200,000 per cm, and no gap is given where it ends well below the cells' lowest transitions. The index is at 633 nm, from our DFT code's ε∞, with that spectrum's dispersion.", "check_against_measurements": {"summary": "Against measurements on dense films and bulk glasses of oxides and oxynitrides, this method's mean error, and its root-mean-square error in a change, were: density 1% low and 5% (45 cases); Young's modulus 18% low and 21% (29 cases); index 1% high and 3% (34 cases); dielectric constant κ 3% low and 37% (76 cases); Tauc gap 13% low and 23% (31 cases, and 1 with no value). Over amorphous materials of all sorts, they were 1% high and 2% for 50 bond lengths, and 1% high and 13% for 53 coordination numbers. No formation energy or thermal conductivity was compared. Those cases had ε∞ from VASP's finite field at one k-point, so the index and κ with our DFT code's ε∞ haven't been compared with measurements.", "properties": {"density": {"bar": "met", "least_change_taken_as_resolved": "12%"}, "Young's modulus": {"bar": "missed, with an error in a change of 21% (23% among films), against a bar of 11% and 64% for predicting no change", "least_change_taken_as_resolved": "26%"}, "refractive index": {"bar": "missed, with an error in a change of 4.1% among films, against a bar of 3.5% and 19% for predicting no change", "least_change_taken_as_resolved": "7%"}, "dielectric constant κ": {"bar": "missed, with an error in a change of 37% (45% among films), against a bar of 15% and 90% for predicting no change", "least_change_taken_as_resolved": "57%"}, "mean bond length": {"bar": "missed, with an error in a change of 2.7% among films, against a bar of 2% and 22% for predicting no change", "least_change_taken_as_resolved": "4%"}, "mean coordination number": {"bar": "missed, with an error in a change of 13% (15% among films), against a bar of 10% and 69% for predicting no change", "least_change_taken_as_resolved": "17%"}}}, "atoms_in_the_cell": {"In": 10, "O": 67, "Sn": 26}, "density_g_per_cm3": 6.727, "youngs_modulus_gpa": 117.364, "mean_coordination": 5.889, "mean_bond_length_angstrom": 2.102, "formation_energy_ev_per_atom": -1.748, "static_dielectric_constant": 16.695, "refractive_index": 2.179, "tauc_gap_ev": 2.072, "bulk_modulus_gpa": 113.065, "shear_modulus_gpa": 44.222, "electronic_dielectric_constant": 4.469, "hse06_gap_between_levels_at_gamma_ev": 1.882, "failures": [], "structure_from_the_learned_potential": {"cubic_cell_side_angstrom": 10.962, "positions_angstrom": {"In": [[5.152, 4.328, 3.769], [2.848, 9.641, 6.0], [5.179, 8.473, 3.312], [0.887, 1.398, 8.065], [7.41, 0.48, 0.414], [2.592, 7.233, 8.396], [9.763, 5.772, 7.812], [2.972, 1.745, 5.348], [0.897, 4.325, 2.88], [1.584, 9.95, 2.866]], "O": [[8.492, 10.053, 9.846], [1.509, 8.059, 1.939], [3.476, 10.392, 1.227], [4.105, 2.199, 9.59], [8.767, 6.838, 1.078], [5.394, 9.097, 5.567], [1.891, 9.101, 7.775], [10.67, 6.032, 3.05], [5.445, 2.594, 7.44], [8.374, 10.077, 4.917], [0.65, 9.079, 5.095], [3.355, 10.683, 9.505], [5.251, 5.738, 7.937], [0.692, 10.859, 9.563], [3.088, 8.536, 4.08], [9.136, 1.928, 0.428], [1.284, 0.505, 6.23], [7.258, 7.8, 3.533], [3.007, 0.182, 3.911], [10.839, 4.104, 6.899], [4.203, 0.303, 6.618], [6.844, 1.749, 5.146], [7.208, 7.129, 6.564], [3.051, 4.682, 0.092], [7.771, 4.489, 10.817], [5.812, 1.72, 1.27], [5.042, 6.494, 4.011], [4.73, 8.339, 8.735], [0.326, 7.116, 8.306], [1.226, 3.267, 4.757], [2.74, 7.796, 10.394], [4.328, 2.434, 3.853], [8.323, 6.898, 8.974], [5.392, 4.269, 9.873], [10.361, 4.457, 9.595], [1.525, 2.351, 9.795], [9.991, 3.06, 3.253], [1.291, 6.257, 5.392], [5.846, 10.522, 3.368], [3.49, 4.732, 5.48], [0.599, 3.143, 1.257], [7.358, 1.643, 9.417], [8.621, 0.323, 2.238], [0.043, 0.372, 3.68], [7.423, 5.034, 3.22], [6.759, 10.865, 7.446], [7.958, 4.212, 8.143], [9.516, 1.406, 6.074], [0.92, 5.906, 0.576], [9.91, 10.0, 7.429], [6.478, 6.884, 10.829], [7.33, 9.287, 1.147], [9.431, 6.618, 5.699], [2.605, 2.761, 7.188], [2.459, 5.096, 8.3], [6.138, 4.746, 5.543], [5.797, 10.509, 10.181], [3.171, 2.038, 1.26], [10.053, 8.583, 2.951], [4.477, 7.853, 1.366], [3.512, 7.433, 6.471], [0.825, 0.259, 1.29], [9.835, 1.816, 8.555], [8.562, 4.178, 5.537], [2.689, 5.535, 2.847], [10.296, 8.398, 10.647], [5.34, 4.626, 1.676]], "Sn": [[6.794, 5.569, 9.263], [2.207, 0.719, 10.873], [6.419, 10.82, 5.427], [4.313, 9.164, 10.619], [4.607, 3.211, 0.412], [8.18, 8.2, 10.584], [8.237, 9.476, 2.96], [3.153, 6.561, 4.621], [5.43, 7.644, 7.031], [5.051, 0.666, 8.57], [8.849, 3.093, 9.809], [1.125, 4.143, 10.561], [1.753, 4.486, 6.413], [10.785, 7.362, 4.535], [10.308, 1.478, 2.012], [10.686, 7.311, 1.377], [8.536, 0.309, 8.308], [7.039, 3.241, 6.431], [4.162, 3.892, 8.297], [4.406, 0.865, 2.513], [7.152, 5.629, 1.388], [10.381, 10.673, 5.468], [0.178, 9.073, 8.853], [10.13, 3.05, 5.215], [2.847, 6.608, 1.091], [7.566, 6.148, 4.882]]}}, "structure_relaxed_by_dft": {"cubic_cell_side_angstrom": 10.942, "positions_angstrom": {"In": [[5.152, 4.301, 3.771], [2.838, 9.621, 5.976], [5.168, 8.454, 3.304], [0.875, 1.411, 8.047], [7.396, 0.486, 0.416], [2.566, 7.211, 8.374], [9.73, 5.766, 7.795], [2.967, 1.74, 5.34], [0.901, 4.301, 2.871], [1.585, 9.927, 2.855]], "O": [[8.474, 10.046, 9.822], [1.513, 8.04, 1.927], [3.479, 10.356, 1.238], [4.095, 2.181, 9.583], [8.751, 6.831, 1.074], [5.382, 9.069, 5.55], [1.893, 9.094, 7.76], [10.667, 6.019, 3.036], [5.426, 2.589, 7.427], [8.351, 10.055, 4.916], [0.655, 9.059, 5.085], [3.351, 10.654, 9.493], [5.215, 5.732, 7.931], [0.686, 10.847, 9.544], [3.081, 8.506, 4.064], [9.117, 1.924, 0.418], [1.27, 0.511, 6.214], [7.25, 7.774, 3.521], [3.009, 0.162, 3.916], [10.81, 4.094, 6.883], [4.208, 0.299, 6.597], [6.823, 1.752, 5.134], [7.202, 7.113, 6.558], [3.055, 4.668, 0.097], [7.756, 4.499, 10.813], [5.808, 1.721, 1.275], [5.043, 6.471, 4.009], [4.776, 8.368, 8.716], [0.319, 7.104, 8.288], [1.228, 3.248, 4.752], [2.756, 7.774, 10.363], [4.31, 2.422, 3.844], [8.299, 6.902, 8.956], [5.395, 4.242, 9.856], [10.332, 4.461, 9.571], [1.532, 2.354, 9.771], [9.967, 3.057, 3.241], [1.285, 6.237, 5.385], [5.849, 10.504, 3.357], [3.487, 4.71, 5.486], [0.599, 3.134, 1.238], [7.336, 1.658, 9.385], [8.604, 0.33, 2.241], [0.045, 0.383, 3.674], [7.439, 5.012, 3.211], [6.749, 10.838, 7.433], [7.934, 4.22, 8.13], [9.473, 1.397, 6.07], [0.921, 5.905, 0.551], [9.888, 9.98, 7.411], [6.449, 6.891, 10.81], [7.313, 9.268, 1.142], [9.417, 6.607, 5.686], [2.595, 2.75, 7.182], [2.424, 5.07, 8.314], [6.127, 4.735, 5.545], [5.792, 10.51, 10.175], [3.164, 2.025, 1.266], [10.034, 8.572, 2.94], [4.482, 7.826, 1.365], [3.502, 7.407, 6.464], [0.825, 0.252, 1.284], [9.817, 1.828, 8.54], [8.553, 4.17, 5.527], [2.68, 5.522, 2.844], [10.283, 8.397, 10.629], [5.326, 4.624, 1.683]], "Sn": [[6.767, 5.572, 9.251], [2.204, 0.72, 10.847], [6.397, 10.802, 5.419], [4.325, 9.144, 10.603], [4.602, 3.203, 0.422], [8.169, 8.193, 10.559], [8.215, 9.463, 2.956], [3.149, 6.538, 4.614], [5.42, 7.627, 7.017], [5.042, 0.662, 8.553], [8.821, 3.102, 9.795], [1.123, 4.148, 10.517], [1.742, 4.473, 6.408], [10.769, 7.347, 4.519], [10.288, 1.476, 2.0], [10.669, 7.298, 1.364], [8.52, 0.322, 8.283], [7.034, 3.232, 6.434], [4.144, 3.878, 8.293], [4.399, 0.851, 2.508], [7.126, 5.642, 1.397], [10.36, 10.65, 5.454], [0.175, 9.064, 8.831], [10.109, 3.032, 5.203], [2.851, 6.588, 1.083], [7.553, 6.13, 4.872]]}}, "run_times": ["r²SCAN response to a field in our DFT code, 4 runs (98 to 103 atoms): 28 to 31 s each on one H100."]}